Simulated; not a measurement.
{"formula": "ZnAlSbTe", "space_group": "R3m", "property": "point defect", "of": {"defect": "Eu on Zn's site"}, "method": {"name": "r²SCAN+rVV10 supercell at one k-point, searched from several starting structures in PBEsol, corrected for its size, and set against HSE06's band edges", "program": "VASP 6.6.1, with our DFT code for the band edges and the permittivity, and pydefect 0.10.1 for the correction", "known_error": "Levels of a 4f shell weren't checked against measurement, but in r²SCAN Eu's lay 1.1 and 2.9 eV nearer the valence band, in two crystals, than an empirical model of spectra puts them; formation energies were 0.5 eV off for Schottky and Frenkel pairs, nearly all in halides, and a like calculation of neutral oxygen vacancies was 0.8 eV off."}, "notes": ["Charges from +1 to −1 were calculated, in a supercell of 48 atoms whose images lie 11.5 Å apart. There, at one mean-value k-point, away from Γ, VASP relaxed eleven defect structures with PBEsol, and then, with r²SCAN+rVV10, the best at each charge that the defect held. A relaxation stops, often at its first step in the second functional, once it is predicted to gain under 4 meV more in the first or 8 meV in the second, and that gain is counted. One that runs out of steps may have up to 50 meV left. The size correction (after Kumagai and Oba) uses a static permittivity of 11.0 to 11.2 by axis.", "Where Eu has a partly filled d or f shell, its levels are less sure, since r²SCAN misplaces such a shell. Spin–orbit coupling is left out, though it is strong in the f shell of Eu.", "The remaining notes are on the crystal's structure and ground state.", "The gap in r²SCAN+rVV10 is typically 20 to 30% too narrow, by our tests.", "With spin–orbit coupling a gap in r²SCAN+rVV10 is usually too narrow, so it needn't be nearer the real one than the gap without."], "values": {"host_band_gap_eV": 2.05, "stable_charges": [0], "transition_levels": [], "formation_energy_with_fermi_level_at_valence_band_top_eV": {"+1": 2.1, "0": 1.99, "-1": 4.49}, "formation_energy_with_fermi_level_in_mid_gap_eV": 1.99, "growth_for_these_energies": {"favours_the_defect": "most", "chemical_potentials_from_elements_at_0_K_eV": {"Eu": -2.9, "Zn": -0.02}, "in_equilibrium_with": ["the phases into which the crystal would decompose, in its place", "solid ZnTe from the Materials Project", "solid EuTe from the Materials Project"]}, "unpaired_electrons": {"0": 7}}, "structure": {"cell": {"a": 4.33, "c": 21.197}, "sites": [["Zn", "3a", 0, 0, 0], ["Al", "3a", 0, 0, 0.4969], ["Sb", "3a", 0, 0, 0.1229], ["Te", "3a", 0, 0, 0.6225]], "relaxed_in": "r²SCAN+rVV10", "starting_structure": "a calculated one from the Alexandria database"}, "ground_state": {"method": "r²SCAN+rVV10", "program": "our DFT code", "energy_above_hull_meV_per_atom": 9, "magnetic_order": "none"}, "notes_on_the_results": {"notes": ["Aligned by the mean electrostatic potential, HSE06's valence-band top lies 0.22 eV below r²SCAN+rVV10's, and its conduction-band bottom 0.21 eV above r²SCAN+rVV10's, whose gap is 1.62 eV with the supercell's settings. These values leave out spin–orbit coupling, which narrows the ground state's gap by 0.22 eV. Unless it is said below, a deep level stays put while those edges move, so its depth changes by that edge's shift.", "The defect is neutral at every Fermi level, with no level in the gap. No positive state was found to be stable in the gap (though the crossing (+1/0) lies only 0.11 eV inside the valence band). No negative state was found to be stable in the gap (though the crossing (0/−1) lies only 0.45 eV inside the conduction band).", "At a charge of 0, with seven unpaired electrons and 99% of the atoms' spin on one Eu, it has 3 Te at 3.03 to 3.34 Å, 3 Sb at 3.06 to 3.45 Å, 2 Zn at 3.10 to 3.12 Å and 1 Al at 3.18 Å, where Zn had 1 Sb at 2.60 Å and 3 Te at 2.67 Å (of which 1 Te is now 4.38 Å away), and lies 2.1 Å off the site.", "These energies put the crystal 9 meV per atom above its competing phases of other formulas, which is within the functional's error, so it is taken as level with them, which narrows the chemical potentials' range or fixes them.", "At a charge of +1 and −1, where it isn't stable, the last carriers may be the band's own, which only so small a cell holds near the defect. Each charge's spin was set by Hund's rule. At a charge of 0 it has moved so far that it is really an interstitial beside a vacancy. Only the nearest neighbours are listed, so longer bonds may be left out."]}, "run_times": {"this_property": ["Our DFT code, r²SCAN single point, 2 runs (4 atoms): 4 s (108 k-points) and 7 s (392 k-points) on 4 vCPUs (Intel Xeon 6975P-C).", "Our DFT code, r²SCAN single point with band energies, 3 runs (4 atoms): from 6 s (196 k-points, bands at 4 k-points) to 7 s (108 k-points, bands at 9 k-points) on 4 vCPUs, summing to 20 s.", "Our DFT code, HSE06 single point (4 atoms, 108 k-points): 27 s on 16 vCPUs (AMD EPYC).", "Our DFT code, r²SCAN DFPT Γ-point phonons, permittivity and Born charges with their ground state (4 atoms, 196 k-points, further k-points of its own for the field's response): 30 s on 16 vCPUs (AMD EPYC).", "pydefect, finite-size charge corrections, 10 runs: 2 s each on 4 vCPUs, summing to 20 s.", "Its runs, timed or not, include those on the perfect crystal, and any on an element, but not those behind its hull of competing phases."]}}